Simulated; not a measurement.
{"title": "an adsorbed NbCl₄ taking Cl from the terrace, and leaving as NbCl₅, on Nb(110) with 4 Cl on the cell's terrace", "sort": "a metal adatom's uptake of a ligand, and its desorption", "process": "chemical etching, by neutral molecules or atoms in a vacuum, with no ions, light or solvent", "equation": "*NbCl₄ + *Cl → NbCl₅(g)", "notation": "A star marks an atom or group that is bound to the metal, and (g) one molecule in the gas. The adatom is written with every ligand that touches it, whether or not that also touches the terrace.", "surface": "Nb(110), with one Nb adatom as *NbCl₄, and 4 further Cl on the terrace in each cell (3.3 per nm²). A learned potential relaxed 240 arrangements, and DFT 3 of the lowest that have just those ligands on the adatom, a further Cl near it and a whole terrace. The lowest that kept those ligands and the terrace in DFT is used, and another form may be lower.", "series": [{"series": "A metal's adatom takes a ligand from the terrace and desorbs (the element that it takes: Cl; the atoms of that element that it already has: 4; its other ligands, which are O atoms: 0; the atoms of that element on the cell's terrace: 4)", "what_changes": "the metal and its face", "here": "Nb on Nb(110)"}, {"series": "A metal's adatom takes a ligand from the terrace and desorbs (the metal and its face: Nb on Nb(110); the atoms of that element that it already has: 4; its other ligands, which are O atoms: 0; the atoms of that element on the cell's terrace: 4)", "what_changes": "the element that it takes", "here": "Cl"}, {"series": "A metal's adatom takes a ligand from the terrace and desorbs (the metal and its face: Nb on Nb(110); the element that it takes: Cl; its other ligands, which are O atoms: 0; the atoms of that element on the cell's terrace: 4)", "what_changes": "the atoms of that element that it already has", "here": 4}, {"series": "A metal's adatom takes a ligand from the terrace and desorbs (the metal and its face: Nb on Nb(110); the element that it takes: Cl; the atoms of that element that it already has: 4; its other ligands, which are O atoms: 0)", "what_changes": "the atoms of that element on the cell's terrace", "here": 4}], "method": {"slab": "The slab was cut from the bulk crystal, with 4 atomic layers. The lowest 2 are held at the bulk's places. For this record DFT relaxed all but the 32 held atoms of the slab's 73 (Nb₆₅Cl₈), in a periodic cell of 11.41 by 11.41 Å at 109° (1.23 nm²) that is 22.5 Å high.", "dft": "Plane-wave PAW DFT, with a cutoff of 510 eV (around which the plane waves fade out), a 3×3 mesh of k-points centred on Γ, Gaussian smearing of 0.2 eV and a dipole correction. Each gas is one molecule in a box, at the same cutoff. Structures were converged on r²SCAN+rVV10's own forces, to 0.03 eV/Å unless a doubt says otherwise, by our optimiser, in which a learned potential only chooses the next point. Each energy is then a single point with a search for lower electronic states, magnetic ones included. The values in rev-vdW-DF2 and RPBE are such single points on r²SCAN+rVV10's structures, and not those methods' own minima or saddles. RPBE has no dispersion term, so can put a state that dispersion binds, as it does a large adsorbed molecule, far too high.", "search": "Paths were searched with the potential PET-MAD (PET-MAD-S 1.6, learned from r²SCAN without spin), with D3(BJ) added. From 4 choices of reacting atoms it relaxed 240 poses with the bonds half made, tried to climb from 0 of them to saddles, and drove the bonds from 78 other starts, and found 0 paths. The choices were of these sorts: with Cl pulled along the terrace; with Cl pulled off the terrace. A path, or another reaction altogether, may exist. Beside those counts, a second search from 20 new starts, with another learned potential, offered DFT no further path.", "zero_point_terms": "They are harmonic, from the vibrations of 9 atoms at and around the reacting bonds, with all the others held."}, "known_errors": ["This sort of step hasn't been checked against measurements. In a related check of 14 measured bonds of H, O, Cl and I atoms to metals, r²SCAN+rVV10 overbound by a mean 12% (28% in the four with a halogen), where RPBE erred by 5%.", "In 25 such steps whose site and path were searched again, from other seeds and harder, the barrier moved by a mean 0.09 eV (16%). It fell by 0.1 to 0.2 eV in four, and rose by 0.1 to 0.5 eV in six. ", "Energies are electronic ones, extrapolated to no smearing, with no zero-point, thermal or entropy terms and no spin–orbit coupling. They hold for this slab and coverage, and the slab's size wasn't varied for this case.", "The adatom stands for one that a step edge, an ion or earlier etching has supplied, and the cost of making it isn't included. Real metals often etch through a thicker reacted layer, or as dimers and trimers, which weren't calculated."], "doubts": ["Some of these results are doubtful; see the notes after them."], "reacting_bonds": {"mechanism_searched": "The adatom binds one more Cl, which may also stay bound to the terrace. The path ends at the adsorbed NbCl₅, if that has a minimum, and the desorption is then given only as an energy.", "bonds_to_form": ["Nb65–Cl72"], "bonds_free_to_break_or_stay": ["Nb64–Cl72", "Nb60–Cl72"]}, "outcome": "No path for this step was found, so the barrier is unknown. The search ended thus: “The search with the potential found no path.” The product is the lowest that a separate search with the potential found, relaxed by DFT.", "values": [{"quantity": "barrier", "definition": "No path was found.", "eV": null}, {"quantity": "reaction energy", "definition": "The energy of the products apart less that of the surface before the step. It's negative where the step releases energy. The surface after is the lowest of 3 relaxed forms.", "eV": {"r²SCAN+rVV10": 7.47, "rev-vdW-DF2": 6.5, "RPBE": 3.97}, "agreement": "The slab's 2 methods with dispersion agree on the sign, and span 0.97 eV, or 13% of r²SCAN+rVV10's value. RPBE, without dispersion, has the same sign as r²SCAN+rVV10.", "zero_point_term_to_add_eV": {"r²SCAN+rVV10": -0.02}}, {"quantity": "reaction energy to the lowest adsorbed product found", "definition": "The energy of the lowest adsorbed product found, less that of the surface before the step. It came from a later check, which compared the minima that DFT had already met with any new ones that a learned potential proposed and DFT relaxed. No path to it is given. In it the adatom is on 4 terrace atoms, and has Cl at 2.39 Å (clear of the terrace), Cl at 2.58 Å (on 3 terrace atoms), Cl at 2.58 Å (on 3 terrace atoms), Cl at 2.58 Å (on 3 terrace atoms) and Cl at 2.58 Å (on 3 terrace atoms).", "eV": {"r²SCAN+rVV10": 1.01, "rev-vdW-DF2": 0.84, "RPBE": 0.57}, "agreement": "The slab's 2 methods with dispersion agree on the sign, and span 0.17 eV, or 17% of r²SCAN+rVV10's value. RPBE, without dispersion, has the same sign as r²SCAN+rVV10."}, {"quantity": "desorption energy from the lowest adsorbed product found", "definition": "The energy of the products apart less that of this adsorbed product. No barrier to it was searched for.", "eV": {"r²SCAN+rVV10": 6.46, "rev-vdW-DF2": 5.66, "RPBE": 3.4}, "agreement": "The slab's 2 methods with dispersion agree on the sign, and span 0.80 eV, or 12% of r²SCAN+rVV10's value. RPBE, without dispersion, has the same sign as r²SCAN+rVV10."}], "notes": ["In the surface after the step the other adsorbed Cl atoms are in the lowest arrangement that was relaxed for this record, so the energies to the gas include their rearranging."], "states": {"about": "All of these are r²SCAN+rVV10's, unless a key names another method. An atom's number is its place in the cell, and a bonded neighbour is any atom within about 1.3 times the sum of the covalent radii, which at a saddle can be a mere contact. Energies count from the surface before the step, with any arriving gas far away. Where a molecule has no bound empty level, its LUMO is a state of its box. A d band's centre is taken from 10 eV below the Fermi level to 5 eV above. The dipole is the whole cell's, and is positive where its positive end is on top.", "in_order": [{"state": "the surface before the step", "is": "a minimum", "energy_eV": 0.0, "lengths_Å": {"Nb65–Cl72": 5.0, "Nb64–Cl72": 2.55, "Nb60–Cl72": 2.62}, "bonded_neighbours_Å": {"Nb60": "Cl70 2.61, Cl72 2.62, Cl71 2.94, 10 Nb at 2.79 to 3.41", "Nb64": "Cl72 2.55, Cl73 2.93, 10 Nb at 2.79 to 3.36", "Nb65": "Cl68 2.61, Cl67 2.67, Cl69 2.74, Cl66 2.82, Nb50 2.62, Nb54 2.63, Nb49 2.69, Nb53 3.47", "Cl72": "Nb64 2.55, Nb61 2.55, Nb60 2.62"}, "bader_charges_e": {"Nb60": 0.43, "Nb64": 0.31, "Nb65": 0.65, "Cl72": -0.69}, "work_function_eV": 3.9, "d_band_centres_from_the_fermi_level_eV": {"Nb60": 0.44, "Nb64": 0.57, "Nb65": 0.32}, "dipole_e_Å": 0.56}, {"state": "the surface after the step", "is": "a minimum", "bonded_neighbours_Å": {"Nb60": "Cl73 2.54, 10 Nb at 2.77 to 3.46", "Nb64": "Cl70 2.72, 10 Nb at 2.77 to 3.31"}, "bader_charges_e": {"Nb60": 0.13, "Nb64": 0.11}, "work_function_eV": 4.45, "dipole_e_Å": 0.18}, {"state": "the leaving gas", "is": "a molecule of NbCl₅", "lengths_Å": {"Nb65–Cl72": 2.32}, "bonded_neighbours_Å": {"Nb65": "Cl66 2.27, Cl69 2.27, Cl68 2.27, Cl67 2.32, Cl72 2.32", "Cl72": "Nb65 2.32"}, "bader_charges_e": {"Nb65": 2.41, "Cl72": -0.51}, "homo_lumo_gap_eV": {"r²SCAN+rVV10": 3.18}}]}, "structures": {"about": "Positions in Å of the reacting groups and the atoms that hold them, with the vacuum along +z. The minima and saddles are r²SCAN+rVV10's. The slab is periodic in its plane, so two bonded atoms may be printed a cell apart.", "the surface before the step": "Nb49 3.73 5.44 12.82; Nb50 2.75 8.16 12.94; Nb51 1.86 10.87 13.03; Nb52 4.84 2.75 13.01; Nb53 6.68 5.34 13.10; Nb54 5.64 8.12 12.79; Nb55 4.73 10.75 13.08; Nb58 8.57 8.08 12.96; Nb60 -0.87 2.65 13.13; Nb61 0.92 5.37 13.08; Nb62 -0.13 8.10 12.96; Nb64 1.91 2.61 12.98; Nb65 4.28 7.15 14.82; Cl66 1.46 7.07 14.95; Cl67 6.94 7.30 14.92; Cl68 4.95 4.64 15.01; Cl69 3.33 9.71 15.01; Cl72 0.70 3.66 14.96", "the surface after the step": "Nb49 15.20 5.39 12.82; Nb50 14.27 8.11 12.90; Nb51 5.74 -0.03 12.90; Nb52 16.21 2.76 12.95; Nb53 6.60 5.31 12.95; Nb54 9.46 -2.67 12.92; Nb55 8.51 -0.07 12.96; Nb58 8.63 8.12 12.95; Nb60 10.51 2.76 12.96; Nb61 12.33 5.36 12.90; Nb62 11.41 8.07 12.87; Nb64 13.28 2.73 12.92"}, "notes_on_the_results": {"doubts": ["The program warned of the electronic state or energy of the lowest adsorbed product (density in vacuum)."]}, "run_times": ["search for an adatom's site with the learned potential PET-MAD and D3(BJ), 2 runs (73 atoms): 529 to 535 s each on 16 vCPUs (AMD EPYC).", "r²SCAN+rVV10 relaxation, with the learned potential PET-MAD choosing the steps, 11 runs (67 to 73 atoms): 164 to 926 s each on 16 vCPUs (AMD EPYC, AMD EPYC 9755, Intel Xeon).", "r²SCAN+rVV10 single point, with a search for lower electronic states, 11 runs (67 to 73 atoms): 861 to 2,050 s each on 16 vCPUs (AMD EPYC, AMD EPYC 9755, Intel Xeon).", "r²SCAN+rVV10 relaxations of a molecule in the DFT code, from several shapes and spins (6 atoms): 114 s on 8 vCPUs (AMD EPYC).", "starts for a second search with the learned potential PET-MAD and D3(BJ), 3 runs (73 atoms): 196 to 303 s each on 8 vCPUs (AMD EPYC, Intel Xeon).", "searches for saddles and their ends with a learned potential, and not DFT, 3 runs (73 atoms): 31 to 50 s each on one shared H100.", "search for the step's paths with the learned potential PET-MAD and D3(BJ), 3 runs (73 atoms): 600 to 1,383 s each on 16 vCPUs (AMD EPYC).", "search for the lowest product with the learned potential PET-MAD and D3(BJ) (73 atoms): 60 s on 16 vCPUs (Intel Xeon).", "relaxations with the learned potential PET-MAD and D3(BJ) (67 atoms): 356 s on 8 vCPUs (AMD EPYC).", "r²SCAN+rVV10 relaxation of a molecule in the DFT code, with the learned potential PET-MAD choosing the steps, 2 runs (6 atoms): 28 s each on 8 vCPUs (Intel Xeon).", "r²SCAN+rVV10 single point of a molecule in the DFT code, with a search for lower electronic states, 2 runs (6 atoms): 67 to 75 s each on 8 vCPUs (Intel Xeon).", "rev-vdW-DF2 single point of a molecule in the DFT code, with a search for lower electronic states (6 atoms): 36 s on 8 vCPUs (Intel Xeon).", "RPBE single point of a molecule in the DFT code, with a search for lower electronic states (6 atoms): 20 s on 8 vCPUs (Intel Xeon).", "rev-vdW-DF2 single point, with a search for lower electronic states, 3 runs (67 to 73 atoms): 488 to 585 s each on 16 vCPUs (AMD EPYC, AMD EPYC 9755, Intel Xeon).", "RPBE single point, with a search for lower electronic states, 3 runs (67 to 73 atoms): 370 to 604 s each on 16 vCPUs (AMD EPYC 9755, Intel Xeon).", "r²SCAN+rVV10 force constants by finite differences in the DFT code, 2 runs (67 to 73 atoms): 652 to 2,160 s each on 16 vCPUs (AMD EPYC, Intel Xeon).", "r²SCAN+rVV10 force constants by finite differences in the DFT code (6 atoms): 200 s on 8 vCPUs (Intel Xeon)."]}